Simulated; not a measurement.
{"formula": "In7GaP8", "space_group": "F-43m", "property": "point defect", "of": {"defect": "Tb on In's site", "site": ["In", "24g", 0.0004, 0.25, 0.25]}, "method": {"name": "r²SCAN+rVV10 supercell at one k-point, searched from several starting structures in PBEsol, corrected for its size, and set against HSE06's band edges, with the 4f electrons of Tb held in the core, as many as Tb³⁺ has", "program": "VASP 6.6.1, with our DFT code for the band edges and the permittivity, and pydefect 0.10.1 for the correction", "known_error": "This sort of defect wasn't checked systematically, but donors' levels deeper than 0.1 eV were 0.4 eV from measured ones on average, and anion vacancies' 0.6 eV; any level at which the 4f shell of Tb gains or loses an electron is missing, and so is any charge that needs one; formation energies were 0.5 eV off for Schottky and Frenkel pairs, nearly all in halides, and a like calculation of neutral oxygen vacancies was 0.8 eV off."}, "notes": ["The 4f electrons of Tb are held in the core, so any band edge, level or trapping that they would bring is left out.", "An electron that might trap itself beside it wasn't sought. Only the nearest neighbours are listed, so longer bonds may be left out."], "caution": "Some of these results are doubtful; see the notes after them.", "structure": {"cell": {"a": 11.661}, "sites": [["In", "4a", 0, 0, 0], ["In", "24g", 0.0004, 0.25, 0.25], ["Ga", "4b", 0.5, 0.5, 0.5], ["P", "16e", 0.3804, 0.3804, 0.3804], ["P", "16e", 0.875, 0.875, 0.875]], "relaxed_in": "r²SCAN+rVV10", "starting_structure": "an ordered model of a disordered alloy, made by putting other elements into a structure from the Materials Project or the Crystallography Open Database and relaxing it with the learned potential PET-OMat"}, "values": {"host_band_gap_eV": 1.41, "stable_charges": [0], "transition_levels": [], "formation_energy_with_fermi_level_at_valence_band_top_eV": {"0": 1.81}, "formation_energy_with_fermi_level_in_mid_gap_eV": 1.81, "growth_for_these_energies": {"favours_the_defect": "most", "chemical_potentials_from_elements_at_0_K_eV": {"Tb": -3.07, "In": 0.0}, "in_equilibrium_with": ["the phases into which the crystal would decompose, in its place", "solid GaP from the Materials Project", "solid TbP from the Materials Project"]}}, "ground_state": {"method": "r²SCAN+rVV10", "program": "our DFT code", "energy_above_hull_meV_per_atom": 14, "magnetic_order": "none"}, "notes_on_the_results": {"notes": ["Charges from +2 to −2 were calculated, in a supercell of 64 atoms whose images lie 11.7 Å apart. There, at one mean-value k-point, away from Γ, VASP relaxed 16 defect structures with PBEsol, and then, with r²SCAN+rVV10, the best at each charge that the defect held. A relaxation stops, often at its first step in the second functional, once it is predicted to gain under 4 meV more in the first or 8 meV in the second, and that gain is counted. One that runs out of steps may have up to 50 meV left. The size correction (after Kumagai and Oba) uses a static permittivity of 12.5. Of two sites it is on the one that is lowest at a charge of 0, by 0.07 eV in PBEsol. Its other charges were started only there, and on another site its levels may differ.", "Aligned by the mean electrostatic potential, HSE06's valence-band top lies 0.23 eV below r²SCAN+rVV10's, and its conduction-band bottom 0.16 eV above r²SCAN+rVV10's, whose gap is 1.02 eV with the supercell's settings. Unless it is said below, a deep level stays put while those edges move, so its depth changes by that edge's shift.", "The defect is neutral at every Fermi level, with no level in the gap.", "At a charge of 0, it has 4 P at 2.67 to 2.71 Å, where In had 4 P at 2.53 to 2.56 Å.", "These energies put the crystal 14 meV per atom above its competing phases of other formulas, which is within the functional's error, so it is taken as level with them, which narrows the chemical potentials' range or fixes them.", "With the Fermi level at the valence-band top, the formation energy is 3.09 eV at a charge of +2. By these runs that charge is never stable, and in a larger cell the defect may not keep it.", "The remaining notes are on the crystal's structure and ground state.", "At its size, the gap in r²SCAN+rVV10 is typically 20 to 40% too narrow, by our tests, and can be under half the real one."]}, "run_times": {"this_property": ["Our DFT code, r²SCAN single point, 2 runs (16 atoms): 5 s (3×3×3 k-mesh) and 8 s (5×5×5 k-mesh) on 4 vCPUs (AMD EPYC).", "Our DFT code, r²SCAN single point with band energies, 3 runs (16 atoms): from 6 s (3×3×3 k-mesh, bands at 2 k-points) to 12 s (3×3×3 k-mesh, bands at 22 k-points) on 4 vCPUs (AMD EPYC), summing to 28 s.", "Our DFT code, HSE06 single point (16 atoms, 4×4×4 k-mesh): 46 s on 16 vCPUs (AMD EPYC).", "Our DFT code, r²SCAN DFPT Γ-point phonons, permittivity and Born charges with their ground state (16 atoms, 4×4×4 k-mesh, 6×6×6 k-mesh for the density and further k-points of its own for the field's response): 83 s on 16 vCPUs (AMD EPYC).", "pydefect, finite-size charge corrections, 14 runs: 2 s each on 4 vCPUs, summing to 28 s.", "Its runs, timed or not, include those on the perfect crystal, and any on an element, but not those behind its hull of competing phases."]}}